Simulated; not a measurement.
{"formula": "SnBi2Te", "space_group": "P4/nmm", "property": "orbital make-up of the electronic states", "method": {"name": "r²SCAN+rVV10, with Löwdin's projections of the states", "program": "our DFT code", "known_error": "In our tests on 61 crystals, our DFT code and VASP agreed within 0.05 eV on a centre and 1 point on a share nine times in ten, but another choice of orbitals often changes a share by 10 to 60% of itself, and typically moves a centre by 0.1 eV, or by 0.3 for an early metal's d and 0.7 for a metal's p."}, "notes": ["Our DFT code projects the states on free atoms' orbitals, made orthogonal by Löwdin's method, and our own script averages over energy, so counts and shares are approximate.", "A shell's centre is the mean energy of the middle 80% of its filled states, over all its element's atoms, and its marks are the means around their 10% and 90% points. Its count includes its share of the bonds, so a formally empty shell has one too.", "Energies are from the Fermi level, and states are counted down to −17 eV. A shell may have gaps between its marks, so its centre is a mean and needn't be a level. Weight in a distant band can pull a mark far out, and the centre too.", "Densities of states are of both spins, and are converged to about 5%, except beside narrow peaks and in dips. Those at the Fermi level are averaged over about 0.1 eV, so beside a steep edge they take in its tail.", "The rest of the states lies in shells that aren't named, such as most elements' outer s, or in no orbital, as between the atoms.", "These states are calculated without spin–orbit coupling, which would split Bi 6p, Sn 5p and Te 5p."], "caution": "The crystal's structure or ground state is in some doubt; see the notes after the results.", "values": {"filled_shells": {"Sn 5s": {"electrons_per_atom": 1.9, "centre_eV": -6.46, "lower_mark_eV": -9.4, "upper_mark_eV": -1.2}, "Sn 5p": {"electrons_per_atom": 2.0, "centre_eV": null, "lower_mark_eV": null, "upper_mark_eV": -1.3}, "Bi 6s": {"electrons_per_atom": 1.9, "centre_eV": -10.87, "lower_mark_eV": -12.8, "upper_mark_eV": -6.4}, "Bi 6p": {"electrons_per_atom": 3.1, "centre_eV": -2.69, "lower_mark_eV": -7.4, "upper_mark_eV": -0.7}, "Te 5s": {"electrons_per_atom": 1.8, "centre_eV": -11.43, "lower_mark_eV": -12.3, "upper_mark_eV": -7.5}, "Te 5p": {"electrons_per_atom": 4.3, "centre_eV": -2.92, "lower_mark_eV": -6.2, "upper_mark_eV": -1.0}}, "states_at_the_fermi_level_per_eV_per_atom": 0.14, "mean_states_per_eV_per_atom_in_ranges_from_the_fermi_level": {"−1.5 to 0 eV": 0.49, "−0.3 to 0 eV": 0.23, "0 to 0.3 eV": 0.17, "0 to 1.5 eV": 0.45}, "shares_at_the_fermi_level_percent": {"Bi 6p": 78, "Sn 5p": 6, "Bi 6s": 6, "Te 5p": 6, "Sn 5s": 2, "Te 5s": 1, "the rest": 2}, "states_at_the_fermi_level_per_eV_per_atom_of_its_element": {"Sn 5s": 0.01, "Sn 5p": 0.036, "Bi 6s": 0.016, "Bi 6p": 0.22, "Te 5s": 0.003, "Te 5p": 0.032}}, "structure": {"origin_choice": 2, "cell": {"a": 4.52, "c": 12.996}, "sites": [["Sn", "2c", 0.25, 0.25, 0.1108], ["Bi", "2c", 0.25, 0.25, 0.3669], ["Bi", "2c", 0.25, 0.25, 0.6044], ["Te", "2c", 0.25, 0.25, 0.8797]], "relaxed_in": "r²SCAN+rVV10", "starting_structure": "a calculated one from the Alexandria database"}, "ground_state": {"method": "r²SCAN+rVV10", "program": "our DFT code", "energy_above_hull_meV_per_atom": 44, "magnetic_order": "none"}, "notes_on_the_results": {"notes": ["Part of Sn 5p lies far down, among the s bands, which pull its lower mark down to −10.6 eV, and can pull its centre too, which comes out at −3.79 eV, so neither is given as a value.", "Within 1.5 eV of the Fermi level the density of states, per eV and atom and averaged over about 0.1 eV, is highest (0.65) at the lower end of that range. Within 1.5 eV of the Fermi level it is lowest (0.088) at +0.05 eV.", "The remaining notes are on the crystal's structure and ground state.", "The crystal's relaxation began in space group P2_1/m with 8 atoms in the primitive cell, and ended within 0.03 Å of the higher symmetry of space group P4/nmm.", "The ground state's bands, in r²SCAN+rVV10, touch or overlap only slightly, and that functional can close a real gap.", "Spin–orbit coupling takes the ground state's density of states at the Fermi level from 0.14 to 0.20 per eV per atom."]}, "run_times": {"this_property": ["Our DFT code, r²SCAN+rVV10 single point with density of states (8 atoms, 192 k-points, 1,125-point k-mesh for the density of states): 31 s on 16 vCPUs (AMD EPYC)."]}}